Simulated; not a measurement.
{"formula": "Y3AuZn8", "space_group": "R3m", "property": "electric field gradients and quadrupole couplings", "method": {"name": "r²SCAN", "program": "dft", "known_error": "In our tests on 74 crystals, 83 quadrupole couplings of various elements lay typically 10% from the measured ones, and within 25% four times in five, though small ones can be far off."}, "notes": ["The gradients are for atoms at rest. Vzz is the tensor's principal value of largest size. A coupling is the size of eQVzz/h, for the isotope's tabulated quadrupole moment Q (Stone, IAEA, INDC(NDS)-0833, 2021). A site's number counts its element's sites in the structure's order. The gradients are calculated with harder PAW data than usual, which can change the gradients at elements other than Au by about a tenth.", "Spin–orbit coupling is left out, which can move the gradients at and beside Au. In our tests it moved some heavy elements' by next to nothing, and Bi's in Bi₂Se₃ by over half."], "caution": "Some of these results are doubtful; see the notes after them.", "values": {"sites": {"Y1": {"Vzz_1e21_V_per_m2": -2.13, "asymmetry": 0.0}, "Y2": {"Vzz_1e21_V_per_m2": -2.04, "asymmetry": 0.0}, "Y3": {"Vzz_1e21_V_per_m2": -0.62, "asymmetry": 0.0}, "Zn1": {"Vzz_1e21_V_per_m2": -3.59, "asymmetry": 0.0, "isotope": "67Zn", "quadrupole_coupling_size_MHz": 10.6, "highest_NQR_line_MHz": 3.18}, "Zn2": {"Vzz_1e21_V_per_m2": 3.67, "asymmetry": 0.0, "isotope": "67Zn", "quadrupole_coupling_size_MHz": 10.8, "highest_NQR_line_MHz": 3.25}, "Zn3": {"Vzz_1e21_V_per_m2": -3.97, "asymmetry": 0.38, "isotope": "67Zn", "quadrupole_coupling_size_MHz": 11.7, "highest_NQR_line_MHz": 3.42}, "Zn4": {"Vzz_1e21_V_per_m2": 3.23, "asymmetry": 0.77, "isotope": "67Zn", "quadrupole_coupling_size_MHz": 9.52, "highest_NQR_line_MHz": 2.61}}}, "structure": {"cell": {"a": 5.3, "c": 26.444}, "sites": [["Y", "3a", 0, 0, 0], ["Y", "3a", 0, 0, 0.1274], ["Y", "3a", 0, 0, 0.5125], ["Au", "3a", 0, 0, 0.63], ["Zn", "3a", 0, 0, 0.3161], ["Zn", "3a", 0, 0, 0.8178], ["Zn", "9b", 0.1654, 0.8346, 0.3998], ["Zn", "9b", 0.1666, 0.8334, 0.9005]], "relaxed_in": "r²SCAN", "starting_structure": "a calculated one from the Alexandria database"}, "ground_state": {"method": "r²SCAN", "program": "dft", "energy_above_hull_meV_per_atom": 111, "magnetic_order": "none"}, "notes_on_the_results": {"notes": ["At Au, a coarser mesh of k-points changes the gradient by 23%.", "By Löwdin's projections, Au's d orbitals hold 9.70 electrons, and dxy + dx²−y² − (dxz + dyz)/2 − dz² is 0.00, with z along the axis of Vzz. These counts move charge from anions to cations, so they compare only between sites with like neighbours, and to about 0.03 electron. A positive imbalance makes Vzz more positive, but uneven p orbitals, which aren't counted, often outweigh it.", "At Y1, Y2, Y3, Zn1, Zn2, Zn3 and Zn4, a coarser mesh of k-points may change the gradient by up to a quarter, or by 0.04 × 10²¹ V/m² where it is small."]}, "run_times": {"this_property": ["r²SCAN single point with electric field gradients (12 atoms, 864 k-points, 800 eV cutoff): 82 s on 16 vCPUs (Intel Xeon).", "r²SCAN single point with electric field gradients (12 atoms, 500 k-points, 800 eV cutoff): 3.8 min on 4 vCPUs (Intel Xeon).", "r²SCAN single point (12 atoms, 500 k-points): 83 s on 4 vCPUs (Intel Xeon).", "Together these used 43 vCPU-minutes."]}}